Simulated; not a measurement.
{"step": "cyclo[CH2CHCHCHCHCH]* → C6H6* + H*", "abbreviations": {"C6H6": "benzene, C6H6"}, "face": "Mo₃Si(110)", "about": "Part of a network of reactions for the thermal atomic layer deposition of Mo3Si on itself. The slab was cut from the crystal at rev-vdW-DF2's lattice (a = 4.891 Å), and is 6.7 Å thick, with its lowest 44% of atoms held and Si outermost. In rev-vdW-DF2 it had the lowest surface energy of 15 endings of 5 low-index faces that aren't polar, each in its smallest cell, at chemical potentials midway between those of the film's equilibria with its two neighbouring solids. In rev-vdW-DF2's tests of this slab with Cl, CO and an adatom, a finer k-mesh than the energies' moved an energy of adsorption by up to 0.008 eV (0.5%), a wider cell (where the site was the same) by 0.005 eV (0.3%), and more held layers by 0.05 eV (3.1%), where the percentages are of those energies' mean size.", "method": "Plane-wave PAW DFT in our DFT code. rev-vdW-DF2 made the structures and vibrations, from starts that learned potentials proposed, and r²SCAN+rVV10, optB88-vdW and RPBE are single points on those structures. optB88-vdW is close kin to rev-vdW-DF2, so their agreement shows little, and RPBE has no dispersion, so it binds large fragments too weakly. A star marks what is adsorbed. Each fragment is alone in its cell on a clean face, where a film that grows is crowded and rough. Energies are electronic, with no zero-point energy unless they say so. The slab is Mo48Si24, with its lowest 32 atoms held, in a cell of 1.35 nm² by 25 Å, with a dipole correction. Its k-mesh is 2×2 shifted for structures and 3×3 shifted for energies, which are extrapolated from a Gaussian smearing of 0.2 eV. Each energy had a search for lower electronic states. rev-vdW-DF2's also tested for a magnet, and the other methods have spin only where it found one. Wavenumbers are with the slab held still, so by the reduced mass the stretch of a bond to one of its atoms is too low, by up to about half where that atom is much the lighter. Reactants and products are each at their lowest found, and apart, from runs that aren't among those timed here. Atoms count as bonded within 1.22 times the sum of their covalent radii plus 0.1 Å, and hollows of different stacking aren't told apart.", "search": "The learned potential PET-MAD began 18 scans and 40 guesses with the bonds half made, and refined the lowest, which it also tried at 24 other places. Another learned potential climbed from 32 copies of the lowest tops. DFT tried 4 of the lowest paths, and a lower one may exist. Moves between sites and conformers are taken to be faster than the step. One calculator jumped between all these structures, which is the likely cause of any warning on its trajectory's energy.", "known_errors": ["Against 15 barriers of small molecules on Ru, Rh, Ir and NiAl, derived from measurements (three are those of functionals that match molecular beams, one of them RPBE), the mean absolute error was 0.41 eV (46% of the mean size) in rev-vdW-DF2, 0.50 (55%) in r²SCAN+rVV10, 0.35 (39%) in optB88-vdW and 0.16 (18%) in RPBE. On average rev-vdW-DF2 put the 7 from the gas 0.56 eV (77%) too low, the 5 splittings on the surface 0.29 eV (31%) too low and the 3 recombinations 0.28 eV (22%) too high. In rev-vdW-DF2, 29 differences between them of over 0.2 eV (0.87 on average) were 58% off, and 86% had the right sign. So rev-vdW-DF2 missed our pass mark (0.2 eV and 25%, with differences under 50% off and 85% right in sign). RPBE met it. Trends between faces are barely tested. No measured case had a halogen, a precursor or a large ligand, or was on Mo or a silicide.", "A random 162 steps were searched again on PET-MAD alone, about three times as hard and from another seed. In rev-vdW-DF2 its top was over 0.1 eV lower (about 14% of a typical barrier) in 24, and that much higher in 11. Only 10 of the lower ones were converged saddles that lead to the products, and those were at most 0.5 eV lower.", "As a test of the program alone, VASP made r²SCAN+rVV10 single points on the same structures for 1099 steps of smaller fragments without spin. Its barriers differed from our DFT code's by a mean 0.004 eV (0.6% of their mean size), and by at most 0.03."], "outcome": "The top is a saddle that was converged on DFT's forces, with a negative curvature along its mode. DFT relaxations from its two sides gave the structures before and after it. Those could stop at 0.05 eV/Å, so either may be a shelf and no true minimum.", "top_above_the_reactants_eV": {"rev-vdW-DF2": 1.14, "r²SCAN+rVV10": 1.29, "optB88-vdW": 0.99, "RPBE": 0.81, "range": "0.48 eV, 45% of their mean size (0.30 eV without RPBE)"}, "reaction_energy_eV": {"rev-vdW-DF2": 0.4, "r²SCAN+rVV10": 0.41, "optB88-vdW": 0.24, "RPBE": -0.14, "range": "0.55 eV, 185% of their mean size (0.17 eV without RPBE)", "signs": "differ, but only by RPBE's"}, "rates": {"about": "By transition-state theory, at kT/h over the highest in free energy of the top and the two sides, with no tunnelling, diffusion or count of equivalent paths. Where two fragments meet, a constant is per site, and is to be multiplied by both coverages. The adsorbate's atoms vibrate harmonically on a rigid slab, with imaginary modes and those under 50 cm⁻¹ raised to that, which understates the entropy of what is loosely bound.", "°C": [200, 300, 400], "forward": {"rev-vdW-DF2_zero_point_change_to_the_top_eV": -0.14, "rev-vdW-DF2_prefactor_over_the_top_at_300_°C_per_s": "2.2e+14", "log10_rate_constant_per_s": {"rev-vdW-DF2": [3.5, 5.5, 6.9], "r²SCAN+rVV10": [2.0, 4.3, 5.9], "optB88-vdW": [5.2, 6.9, 8.1], "RPBE": [7.1, 8.4, 9.4], "range": [5.1, 4.1, 3.5], "range_without_RPBE": [3.2, 2.6, 2.2]}}, "backward": {"rev-vdW-DF2_zero_point_change_to_the_top_eV": -0.08, "rev-vdW-DF2_prefactor_over_the_top_at_300_°C_per_s": "9.7e+11", "log10_rate_constant_per_s": {"rev-vdW-DF2": [4.9, 6.2, 7.1], "r²SCAN+rVV10": [3.5, 5.0, 6.1], "optB88-vdW": [4.9, 6.2, 7.1], "RPBE": [2.7, 4.4, 5.5], "range": [2.2, 1.8, 1.6], "range_without_RPBE": [1.4, 1.2, 1.0]}}}, "in_rev-vdW-DF2": {"apart": {"cyclo[CH2CHCHCHCHCH]*": "C to 1 Mo (×3); C to 1 Si; C to 1 Mo and 1 Si", "C6H6*": "no bond to the slab", "H*": "H to 3 Mo"}, "along_the_path": {"before": {"eV_against_the_top_on_the_structures_mesh": -0.4, "parting_C7–H8_Å": 1.14, "bonded": "C to 1 Si"}, "top": {"eV_against_the_top_on_the_structures_mesh": 0.0, "parting_C7–H8_Å": 1.54, "bonded": "C to 1 Si; H to 1 Mo"}, "after": {"eV_against_the_top_on_the_structures_mesh": -0.65, "parting_C7–H8_Å": 2.85, "bonded": "H to 1 Mo"}}, "at_the_top": {"bonds_to_the_slab_Å": {"C1–Si(s)": [2.38], "H8–Mo(s)": [1.85]}, "own_bonds_Å": {"C1–C3": 1.43, "C3–C5": 1.37, "C5–C7": 1.44, "C7–C10": 1.44, "C1–C12": 1.43, "C10–C12": 1.37}, "bader_charge_e": -0.22, "bader_charges_e": {"C1": -0.18, "C3": -0.01, "C5": -0.02, "C7": -0.0, "C10": -0.02, "C12": -0.01}, "work_function_eV": {"clean": 4.7, "with_it": 4.3}, "d_band_centre_of_the_bonded_atoms_when_clean_eV": -0.28, "largest_move_of_a_slab_atom_Å": 0.13, "wavenumbers_cm-1": "809i 55 64 84 135 169 207 407 504 559 586 620 696 701 778 793 859 933 940 946 977 1001 1015 1124 1142 1166 1322 1323 1341 1429 1467 1481 1598 3045 3054 3064 3068 3083 3085", "structure_Å": "C1 0.00 0.00 2.41; H2 0.62 0.88 2.58; C3 0.59 -1.29 2.62; H4 1.68 -1.38 2.64; C5 -0.20 -2.40 2.79; H6 0.26 -3.38 2.96; C7 -1.63 -2.30 2.73; H8 -2.01 -2.85 1.34; H9 -2.21 -3.13 3.15; C10 -2.20 -0.99 2.79; H11 -3.27 -0.88 2.96; C12 -1.41 0.12 2.62; H13 -1.86 1.12 2.63; Si(s) 0.28 0.40 0.09; Mo(s) -2.13 -3.00 -0.50"}}, "run_times": ["a search for a fragment's poses with the learned potential PET-MAD (85 atoms): 749 s on 16 vCPUs (Intel Xeon).", "a search for a step's saddles with the learned potential PET-MAD (85 atoms): 623 s on 16 vCPUs (AMD EPYC).", "rev-vdW-DF2 search for a saddle and its ends in our DFT code, with the learned potential PET-MAD choosing the steps, 2 runs (85 atoms): 535 to 1,582 s each on 16 vCPUs (AMD EPYC, Intel Xeon).", "rev-vdW-DF2 relaxation of a slab in our DFT code (72 atoms): 31 s on 16 vCPUs (AMD EPYC).", "rev-vdW-DF2 single point on a slab in our DFT code, with a search for lower electronic states, 3 runs (72 to 85 atoms): 15 to 922 s each on 16 vCPUs (AMD EPYC, Intel Xeon).", "r²SCAN+rVV10 single point on a slab in our DFT code, with a search for lower electronic states, 2 runs (72 to 85 atoms): 108 to 354 s each on 16 vCPUs (AMD EPYC).", "optB88-vdW single point on a slab in our DFT code, with a search for lower electronic states, 2 runs (72 to 85 atoms): 43 to 228 s each on 16 vCPUs (AMD EPYC, Intel Xeon).", "RPBE single point on a slab in our DFT code, with a search for lower electronic states, 2 runs (72 to 85 atoms): 35 to 43 s each on 16 vCPUs (AMD EPYC).", "searches for saddles and their ends with a learned potential, and not DFT (85 atoms): 19 s on one shared H100.", "rev-vdW-DF2 force constants of an adsorbate by finite differences in our DFT code, 3 runs (85 atoms): 432 to 1,126 s each on 16 vCPUs (AMD EPYC, Intel Xeon)."]}